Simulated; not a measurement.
{"formula": "SrAu2Si2", "space_group": "I4/mmm", "property": "surface energy and work function", "of": {"face": "(1 0 3)", "termination": "Au, with Si at 0.27 Å beneath it as cut"}, "method": {"name": "r²SCAN on a slab", "program": "dft", "known_error": "In our r²SCAN tests, work functions were 0.2 eV too low on average and up to 0.7 (37 faces of 16 crystals), and five elements' mean surface energies within 21% of measurement; compounds' are untested."}, "notes": ["The surface stress is rough: in our test on one face of a metal, it went from 0.8 to 1.9 N/m with the mesh and the thickness.", "The slab is bare and stoichiometric. A learned potential (PET-OMat) chose its cut and starting positions, from which r²SCAN relaxed it. A reconstruction may have been missed, and no other thickness was tried.", "The values leave out spin–orbit coupling."], "caution": "Some of these results are doubtful; see the notes after them.", "values": {"surface_energy_J_per_m2": 0.74, "work_function_eV": 3.93, "tensile_surface_stress_averaged_over_directions_N_per_m": 0.2, "outer_atoms_move_out_from_slab_middle_A": {"Au": -0.32}}, "structure": {"cell": {"a": 4.429, "c": 10.126}, "sites": [["Sr", "2a", 0, 0, 0], ["Au", "4d", 0, 0.5, 0.25], ["Si", "4e", 0, 0, 0.3829]], "relaxed_in": "r²SCAN", "starting_structure": "a calculated one from the Materials Project", "slab": {"atoms": 30, "thickness_A": 16.1, "surface_cell": {"a": 4.43, "b": 8.64, "gamma": 104.8}}}, "ground_state": {"method": "r²SCAN", "program": "dft", "energy_above_hull_meV_per_atom": 7, "magnetic_order": "none"}, "notes_on_the_results": {"notes": ["Relaxing moves Au atoms by up to 1.2 Å, so the values are of a face that has rearranged, and may no longer end as it was cut.", "The cut breaks 16.2 Sr–Au (3.36 Å), 10.8 Sr–Si (3.35 Å), 5.4 Au–Au (3.13 Å), 5.4 Au–Si (2.59 Å) and 2.7 Si–Si (2.37 Å) bonds per nm², for the two new faces together.", "The remaining notes are on the crystal's structure and ground state.", "Learned potentials relaxed some other structures of this formula and put them higher, and DFT didn't calculate them, so one may still be lower."]}, "run_times": {"this_property": ["The learned potential PET-OMat, first guess at the structure, which DFT may not use (5 atoms): 9 s on 4 vCPUs (Intel Xeon).", "The learned potential PET-OMat, screening and relaxations of candidate slabs, 3 runs (at most 112 atoms): from 39 s (1 face) to 3.7 min (12 faces) on 16 vCPUs (AMD EPYC), summing to 5.1 min.", "r²SCAN relaxation in a fixed cell, 6 runs (cell with vacuum): from 16 s (15 atoms, 81 k-points, 4 steps) to 97 s (30 atoms, 45 k-points, 6 steps) on 16 vCPUs (AMD EPYC), summing to 5.8 min.", "r²SCAN single point, 9 runs: from 20 s (10 atoms, 1,183 k-points) to 92 s (30 atoms, 91 k-points, cell with vacuum) on 16 vCPUs (AMD EPYC), summing to 7.4 min.", "r²SCAN single point, 3 runs (5 atoms): from 17 s (13×13×13 k-mesh) to 78 s (2,275 k-points) on 4 vCPUs (AMD EPYC), summing to 2.5 min.", "Together these used 5.0 vCPU-hours.", "These runs were for 6 cuts of its faces together."]}}